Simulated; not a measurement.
{"formula": "Cr2Rh3", "space_group": "I4/mmm", "property": "relaxed structure and formation energy", "method": {"name": "r²SCAN", "program": "dft", "known_error": "On magnetic metals in our tests, it missed measured formation enthalpies by 0.08 eV per atom and volumes by 2% on average. Its competing phases and elements may have used any of our builds. Put on one zero, their energies agreed within 0.13 meV per atom in nine of ten, but about one magnetic run in fifty ended in another state."}, "notes": ["A learned potential took the relaxation's first steps, and DFT finished it. No distortion of lower symmetry was looked for, except any that an order of spins or orbitals brings, so the crystal may be unstable against one.", "In our tests the cohesive energies of 22 transition metals missed by 0.4 eV per atom on average, and a compound carries its elements' errors in proportion.", "The states at the Fermi level are averaged over about 0.1 eV.", "A label such as Rh1 counts that element's sites, in the structure's order.", "The formation energy is relative to antiferromagnetic bcc Cr and fcc Rh.", "Our list of phases has no other structure of this formula, so none was compared.", "r²SCAN puts the magnetic metals Cr, Fe and Co too low in energy beside many of their compounds, so one that has been made can seem unstable, most of all where that element is among its competing phases. In our tests, the formation energies of CoSb, Co₂P, Zr₂Co, HfCo₂, FeGe, FeSi and Cr₃Si lay about 0.1 to 0.2 eV per atom above measured ones, but those of Pt's alloys with Cr or Fe (CrPt₃, FePt, FePt₃ and Fe₃Pt) lay about as far below.", "r²SCAN can give a metal moments that are too large, or that the real one lacks, and can choose the wrong order.", "r²SCAN's large moments on Cr made several metals' volumes over 5% too large in our tests."], "structure": {"cell": {"a": 2.695, "c": 18.638}, "sites": [["Cr", "4e", 0, 0, 0.4008], ["Rh", "2a", 0, 0, 0], ["Rh", "4e", 0, 0, 0.1976]], "relaxed_in": "r²SCAN", "before_relaxation": {"source": "a calculated one from the Alexandria database", "space_group": "I4/mmm", "cell": {"a": 2.68, "c": 18.406}, "sites": [["Cr", "4e", 0, 0, 0.4003], ["Rh", "2a", 0, 0, 0], ["Rh", "4e", 0, 0, 0.1927]]}}, "values": {"formation_energy_eV_per_atom": -0.127, "energy_above_hull_meV_per_atom": 30, "cohesive_energy_eV_per_atom": 4.79, "band_gap_eV": 0.0, "states_at_fermi_level_per_eV_per_atom": 1.01, "unenhanced_sommerfeld_coefficient_mJ_per_K2_per_mol_of_atoms": 2.39, "density_g_per_cm3": 10.13, "volume_Å3_per_atom": 13.54, "magnetic_order": "antiferromagnetic", "kind_of_order_is_decided_in_this_method": true, "net_moment_μB_per_formula_unit": 0.0, "dimensions_of_bonding": 3, "is_polar": false, "nearest_neighbours_Å": {"Cr–Rh": 2.65}, "neighbours": {"Cr": "8 Rh at 2.65 Å and 4 Cr at 2.69 Å [cuboctahedron]", "Rh1": "8 Cr at 2.65 Å and 4 Rh at 2.69 Å [cuboctahedron]", "Rh2": "4 Cr at 2.65 Å and 8 Rh (4 at 2.69 and 4 at 2.73 Å) [cuboctahedron]"}, "lowest_mixture_of_other_formulas": [{"formula": "CrRh", "space_group": "Pmma", "share_of_atoms": 0.6, "formation_energy_eV_per_atom": -0.159, "structure_is_by_analogy": true}, {"formula": "CrRh3", "space_group": "Pm-3m", "share_of_atoms": 0.4, "formation_energy_eV_per_atom": -0.155, "structure_is_from": "the Materials Project"}], "energy_above_that_mixture_meV_per_atom": 30}, "notes_on_the_results": {"notes": ["The hull is built from a list of measured and predicted phases of these elements, in the same method. Most of those were relaxed by a learned potential and then loosely by DFT, which in a few left the potential's cell as it was. Where a further search of such a phase's structure and magnetic order ended lower and lowers the hull, that result counts."]}, "run_times": {"relaxation_and_ground_state": ["The learned potential PET-OMat, first guess at the structure, which DFT may not use (5 atoms): 10 s on 4 vCPUs (AMD EPYC).", "r²SCAN single point, 20 runs: from 3 s (5 atoms, 675 k-points, light settings) to 37 s (10 atoms, 400 k-points, spin-polarised, light settings) on 4 vCPUs, summing to 6.1 min.", "r²SCAN single point (20 atoms, 288 k-points, spin-polarised, light settings): 52 s on 16 vCPUs (Intel Xeon).", "r²SCAN relaxation, 2 runs (spin-polarised): 37 s (10 atoms, 320 k-points, 6 steps) and 50 s (5 atoms, 675 k-points, 10 steps) on 4 vCPUs.", "r²SCAN single point, 3 runs (5 atoms, spin-polarised, light settings): from 14 s to 23 s (both of those: 675 k-points) on 4 vCPUs (Intel Xeon 6975P-C), summing to 52 s.", "r²SCAN single point with band energies (10 atoms, 640 k-points, bands at 292 k-points, spin-polarised): 27 s on 16 vCPUs (AMD EPYC).", "Together these used 55 vCPU-minutes."]}}